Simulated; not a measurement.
{"property": "adsorption energy", "adsorbate": "SOCl2", "adsorbate_name": "thionyl chloride", "adsorbate_formula": "Cl2OS", "surface": "α-quartz SiO₂(0001) with 9.7 geminal silanols per nm²", "series": ["Adsorption of chlorinating gases on α-quartz SiO₂(0001) with 9.7 geminal silanols per nm², changing the gas", "Adsorption of compounds of S on α-quartz SiO₂(0001) with 9.7 geminal silanols per nm², changing the ligands", "Adsorption of SOCl2 on hydroxylated SiO₂, changing its form and face"], "definition": "The energy of the slab with one adsorbate, less those of the relaxed clean slab and the free adsorbate, so that a negative one means binding. It has no zero-point, thermal or spin–orbit term.", "method": "Plane-wave PAW DFT, with a dipole correction and Gaussian smearing of 0.01 eV, extrapolated to none. r²SCAN+rVV10 relaxed the slabs at a cutoff of 570 eV with the Γ point. rev-vdW-DF2, RPBE-D3, HSE06-D3 and ωB97M-V are self-consistent single points on those structures, at 510 eV (570 for ωB97M-V). D3 is the dftd3 library's, with zero damping for RPBE and Becke–Johnson damping for HSE06. The free adsorbate is in a box, at Γ. The DFT code's cutoffs are the middle of a smooth edge, and its single points have its search for lower electronic states. The slab's runs have no spin, and that with the adsorbate was tested for a magnetic state.", "slab": "The slab was cut from the bulk crystal, with five planes of Si. Its lowest layers are held at the bulk's places, and their cut bonds are capped with OH. Its top was annealed with the learned potential PET-MAD-S 1.6, and r²SCAN+rVV10 then chose among several forms. Its cell has 35 Si, 84 O and 28 H, and one adsorbate on one side, which is 0.70 per nm².", "search": "The learned potential PET-MAD with D3 and another learned potential proposed poses from 208 starts and 48 further moves. DFT took a few steps in 10 trials, and went on to relax 4. The search was for the whole molecule, and didn't look for its reactions, whose products may lie much lower. Starts were put in contact, so a barrier may lie between the gas and a structure here.", "known_errors": "Against 14 measured energies of small molecules on hydroxylated silica, r²SCAN+rVV10 failed our check. It missed them by 0.51 eV on average (95% of their mean), mostly binding too strongly, and changes between like cases by 0.30 eV (326%). The other methods' errors in the energies were 83% in rev-vdW-DF2, 78% in RPBE-D3, 101% in HSE06-D3 and 93% in ωB97M-V. All but one of those cases set a powder against the best site of a small patch of glass, which has deep hollows and strained Si. They leave out additions across a Si–O bond, by a rule made after the first results. On quartz, the one crystal, r²SCAN+rVV10's error was 5%. None of those adsorbates had Cl. In 76 adsorptions of molecules on silicon and, less often, its oxide and nitride, mostly weak ones, the mean differences from our values corrected to CCSD(T) were 8% (0.05 eV) for r²SCAN+rVV10, 10% for rev-vdW-DF2, 12% for ωB97M-V, 15% for RPBE-D3 and 17% for HSE06-D3. In 70 random cases, two searches that were at least as thorough as this one differed by over 0.05 eV in five (by up to 1.2 eV, or about 50%), and in a sixth only one of them found a minimum with the molecule whole. So a lower structure is missed in a few per cent or more. In 25 cases, 1.3 to 2 times the area moved the energy by 0.02 eV on average (1%), and 0.19 at most. In 27 cases on nine crystalline faces, a slab half as thick again moved it by 0.01 eV on average (1%) and 0.08 at most, but on rutile TiO₂(110) the thickness moved it by up to 0.3 eV (12%).", "adsorption_energy_eV": {"r²SCAN+rVV10": -0.39, "rev-vdW-DF2": -0.3, "RPBE-D3": -0.29, "HSE06-D3": -0.38, "ωB97M-V": -0.41}, "agreement": "The 5 functionals agree on the sign. They span 0.12 eV, or 31% of r²SCAN+rVV10's value.", "in_r²SCAN+rVV10": {"geometry": {"about": "A bond here is a distance within 0.4 Å of the sum of two covalent radii, or 0.3 Å with H.", "binding": "No atom of it is within bonding distance of the surface, and it has no ordinary hydrogen bond.", "pair_that_comes_nearest_to_a_bond_ang": {"adsorbate S to surface O": 3.0}, "height_of_its_lowest_O_over_the_outermost_O_ang": 1.5, "its_most_changed_bonds_free_and_adsorbed_ang": {"S–O": [[1.437, 1.443]], "S–Cl": [[2.094, 2.089], [2.093, 2.089]]}, "largest_move_in_the_slab_but_for_H_ang": {"O": 0.05}, "shortest_distance_to_its_periodic_images_ang": 10.2}, "parts_of_the_energy_eV": {"straining_the_slab": 0.02, "straining_the_adsorbate": 0.0, "joining_the_two_in_those_shapes": -0.41}, "rVV10's_term_within_the_whole_eV": -0.2, "bader_charges_e": {"net_on_the_adsorbate's_atoms": -0.01}, "dipole_of_the_free_adsorbate_debye": 1.26, "shift_of_the_vacuum_level_on_adsorption_eV": -0.11, "vibrations": {"about": "Harmonic and unscaled. The slab is fixed. Modes against the surface are rough, and those under 100 cm⁻¹ aren't listed.", "free_per_cm": [1265, 490, 441, 338, 281, 184], "adsorbed_per_cm": [1244, 488, 445, 347, 290, 189], "change_of_zero_point_energy_on_adsorption_eV": 0.02}, "other_relaxed_structures": [{"binding": "No atom of it is within bonding distance of the surface. It accepts 1 hydrogen bond.", "energy_from_the_same_zero_eV": -0.38}], "structure": {"about": "In Å, from the slab's nearest atom, with z along the outward normal.", "cell_ang": [[12.878, 0.0, 0.0], [-6.439, 11.153, 0.0], [0.0, 0.0, 30.0]], "adsorbate": ["S -3.17 -0.23 2.46", "O -2.28 0.23 1.43", "Cl -4.29 1.42 3.10", "Cl -2.01 -0.49 4.18"], "nearest_atoms_of_the_slab": ["H 0.00 0.00 0.00", "H -1.27 -1.97 0.05", "H -2.17 2.76 0.12", "O -2.77 -0.22 -1.48", "O -4.94 -0.22 0.05", "H -4.61 1.57 -0.07", "O -0.32 -1.81 0.07", "O -3.29 -2.35 -0.23", "O 0.43 0.84 -0.26", "Si -4.01 -1.11 -0.98", "O -1.23 3.00 0.06", "O -4.19 2.42 -0.28", "Si -0.32 2.09 -0.95", "H -5.90 -0.41 0.01"]}}, "orbital_levels_from_the_vacuum_eV": {"about": "A thin slab's edges differ from a thick crystal's, and may be those of either face. An empty level within 1.2 eV of the vacuum is left out.", "r²SCAN+rVV10": {"clean_slab_over_the_whole_zone": {"highest_filled": -8.37, "lowest_empty": -1.91}, "free_adsorbate": {"highest_filled": -7.91, "lowest_empty": -3.48}, "with_the_adsorbate_on_the_mesh": {"highest_filled": -7.97, "lowest_empty": -3.49, "shares_of_those_on_the_adsorbate": [0.97, 0.97]}}, "HSE06": {"clean_slab_over_the_whole_zone": {"highest_filled": -9.29, "lowest_empty": -1.64}, "free_adsorbate": {"highest_filled": -8.53, "lowest_empty": -3.15}, "with_the_adsorbate_on_the_mesh": {"highest_filled": -8.55, "lowest_empty": -3.11, "shares_of_those_on_the_adsorbate": [0.98, 0.97]}}}, "runs_below": "They are those on the slab with its adsorbate, and any that ran out of memory. The references' had like inputs, and are left out with their warnings. The first steps were stopped after six on purpose, which the DFT code can call a failure.", "run_times": ["relaxations with a learned potential, and not DFT (151 atoms): 25 s on one shared H100.", "search for poses with the learned potential PET-MAD-S 1.6.0 and D3 (151 atoms): 2,008 s on 16 vCPUs (AMD EPYC).", "r²SCAN+rVV10 first steps from several poses in the DFT code, 3 runs (151 atoms): 150 to 412 s each on 8 vCPUs (AMD EPYC, Intel Xeon).", "r²SCAN+rVV10 relaxation, 4 runs (151 atoms): 127 to 496 s each on 8 vCPUs (AMD EPYC, Intel Xeon).", "r²SCAN+rVV10 forces at displaced structures, for vibrations, in the DFT code (151 atoms): 648 s on 8 vCPUs (AMD EPYC).", "r²SCAN+rVV10 single point, 3 runs (151 atoms): 132 to 195 s each on 8 vCPUs (AMD EPYC).", "rev-vdW-DF2 and RPBE single points (151 atoms): 48 s on 8 vCPUs (Intel Xeon).", "HSE06 single point (151 atoms): 257 s on 8 vCPUs (AMD EPYC).", "run in the DFT code that needed more memory: 387 s on 8 vCPUs (AMD EPYC).", "ωB97M-V single point (151 atoms): 692 s on 16 vCPUs (AMD EPYC)."]}